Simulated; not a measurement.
{"subject": "Diffusion of one Cu adatom on TiN(111), with a full layer of NH in the places of the next N", "series": ["Adatoms on TiN(111), with a full layer of NH in the places of the next N, in which the adatom changes"], "substrate": "The cell has Ti₄₈H₁₂N₄₈O₁₂ and one adatom, in 10.35 × 10.35 Å at 120°, and is 25.9 Å high. The slab was cut from the bulk crystal, with 7 atomic layers, of which 4 are Ti. The lowest 3 are held at the bulk's places. A held layer of O covers its back. Its lattice constants are r²SCAN+rVV10's. The full, ordered layer is an idealised ending. The clean slab was relaxed in each semilocal method, also from one random shake, which found nothing lower by over 0.02 eV.", "method": {"r²SCAN+rVV10": "Plane-wave PAW in the DFT code, with a cutoff of 570 eV (the middle of a smooth one), 3 × 3 k-points centred on Γ, Gaussian smearing of 0.15 eV extrapolated to zero, and a dipole correction. Sites and saddles were run without spin, unless a test of each found a lower magnetic state. Each site and saddle is converged to 0.03 eV/Å on DFT's own forces, and each saddle's DFT curvature along its path is negative or nearly zero, unless a doubt says otherwise. Forces had an SCF tolerance of 1e-6 eV an atom, which is looser than the default. Each energy had the default, and the program's search for lower electronic states.", "rev-vdW-DF2": "Converged in the same way in the same cell, with a cutoff of 510 eV. Its points began at r²SCAN+rVV10's, and it had no search of its own for other sites or paths.", "RPBE": "Converged in the same way in the same cell, with a cutoff of 510 eV. Its points began at r²SCAN+rVV10's, and it had no search of its own for other sites or paths.", "search": "The learned potential PET-MAD-S v1.6.0, corrected to this case's 27 r²SCAN+rVV10 points, proposed the structures. From 6 unlike places it found 3 sites and traced 2 paths between sites. Exchange with the surface's atoms isn't covered. Every energy here is DFT's, but which sites a saddle joins, and the stability of each point in other directions, rest on that corrected potential. Two uncorrected potentials also relaxed starts on and between the surface's caps. DFT tried 3 proposals of theirs, which gave a site under the lowest until then.", "left_out": "The energies have no zero-point or thermal part, and no spin–orbit coupling. The cell is neutral, and the surface has no defects but those named."}, "known_errors": ["Against 87 measured barriers on flat faces, mostly of metals, r²SCAN+rVV10's median error is 26% (0.08 eV), more often too high than too low, which misses our mark of 20%. Between cases that share an adatom or a substrate and differ by over 0.1 eV, it has the right order in 169 of 186 pairs, with a mean error of 47% of the mean difference. The measurements have errors too, and those of different laboratories sometimes differ severalfold. Only 9 of them aren't on metals (Ge(001), Si(001), TiO2(110), graphene), and there the median error is 31% (0.09 eV), or 26% in PBEsol.", "Against 26 measured adsorption energies of metal atoms, nearly all on metals, r²SCAN+rVV10's median error is 26% (0.53 eV; always guessing the measured median gives 15%), and it binds too strongly in 21. That misses our mark of 10%.", "A harder search from other starts, begun on another potential, was made for 19 random cases of this sort (4 slower ones, on the less symmetric faces above all, had not ended, and may do worse). It changed 1 of 18 barriers by over 0.03 eV (+0.12 eV), and 3 more had a value in only one of the searches. Rearranged structures are only met by chance, and it met one over 0.1 eV below the usual search's lowest in 4 of those cases. In one its lowest site was 0.1 eV (3%) lower.", "Thicker or wider slabs of this sort weren't tried with an adatom."], "meanings": "An adsorption energy is from the clean slab and the free atom, and is negative where the atom binds. A barrier for hopping is the highest saddle on the lowest route that was found from the adatom's lowest site to a copy of it, less that site's energy. A structure counts as rearranged, and not as a site, if an atom of the slab has left its place, or if the adatom lies over 2 Å below where it would touch the slab from above (by covalent radii). Hydrogen isn't counted in that height, and at a site the hydrogens may have turned, and one may have left its atom, by up to 4.2 Å.", "doubts": ["Some of these results are doubtful; see the notes after them."], "energies_eV": {"barrier for hopping, in the easiest direction": {"r²SCAN+rVV10": 0.714, "rev-vdW-DF2": 0.634, "RPBE": 0.54}, "adsorption energy at the search's lowest site, which is only metastable": {"r²SCAN+rVV10": -2.079, "rev-vdW-DF2": -1.785, "RPBE": -1.025}, "adsorption energy in a structure with a surface bond to H opened": {"r²SCAN+rVV10": -2.476, "rev-vdW-DF2": -2.041, "RPBE": -1.586}}, "agreement_between_methods": ["The barrier for hopping spans 0.174 eV among these 3 methods, or 28% of their mean size.", "The adsorption energy spans 1.054 eV among these 3 methods, or 65% of their mean size.", "The adsorption energy in a structure with a surface bond to H opened spans 0.890 eV among these 3 methods, or 44% of their mean size.", "They agree on the sign of each energy that more than one of them gives."], "rates_per_second": {"about": "At 25, 100, 250 and 400 °C, for crossing one copy of that saddle from the site that its barrier counts from, by transition-state theory with no tunnelling or recrossing. The prefactors haven't been checked against measurements, and an error of 0.1 eV in a barrier changes a rate 49-fold at 25 °C and 5.6-fold at 400 °C.", "hopping, in the easiest direction": {"prefactor": "6.2e12, 7.8e12, 1.1e13, 1.4e13 (assumed to be kT/h, so these rates may be tenfold off or more)", "r²SCAN+rVV10": "5.3e0, 1.8e3, 1.4e6, 6.3e7", "rev-vdW-DF2": "1.2e2, 2.1e4, 8.5e6, 2.5e8", "RPBE": "4.6e3, 4.0e5, 6.8e7, 1.3e9", "fastest_over_slowest": "8.7e2, 2.2e2, 47, 20"}}, "routes_in_r²SCAN+rVV10": {"barrier for hopping, in the easiest direction": "Routes of this height span the whole plane. On the corrected potential one of them has 1 move, of 3.0 Å, and advances by (0.0, -3.0) Å."}, "sites_and_saddles_in_r²SCAN+rVV10": {"lowest site": {"nearest_neighbours_A": "3 N at 1.94, 3 H at 2.34, 3 Ti at 2.61", "height_over_the_clean_slab's_outermost_atom_A": -0.15, "most_displaced_atom_of_the_slab": "H, by 0.62 Å", "adatom's_Bader_charge_e": 0.58, "adatom's_Hirshfeld_moment_muB": 0.0, "change_in_the_work_function_eV": -0.09, "atoms_around_the_adatom_A": "Cu 0.00 0.00 0.00; N -1.78 0.00 -0.76; N 0.89 1.54 -0.76; N 0.89 -1.54 -0.76; H -2.34 0.00 0.09; H 1.17 -2.02 0.09; H 1.17 2.02 0.09; Ti -0.88 -1.53 -1.92; Ti -0.88 1.53 -1.92; Ti 1.77 0.00 -1.92; N 0.00 0.00 -3.11; H -1.74 -3.01 0.17; H 3.48 0.00 0.17; H -1.74 3.01 0.17; N -1.73 3.00 -0.84; N -1.73 -3.00 -0.84; N 3.47 0.00 -0.84; Ti -3.47 0.00 -1.97; Ti 1.73 3.00 -1.97; Ti 1.73 -3.00 -1.97"}, "saddle of the hop": {"energy_over_the_lowest_site_eV": 0.714, "nearest_neighbours_A": "1 N at 2.07, 1 N at 2.08, 1 N at 2.10, 1 H at 2.26, 2 H at 2.27, 1 Ti at 2.36", "height_over_the_clean_slab's_outermost_atom_A": 0.2, "most_displaced_atom_of_the_slab": "H, by 0.55 Å", "adatom's_Bader_charge_e": 0.51, "adatom's_Hirshfeld_moment_muB": 0.0, "change_in_the_work_function_eV": 0.01, "adatom's_rough_share_of_the_motion_along_the_path": 0.3, "atoms_around_the_adatom_A": "Cu 0.00 0.00 0.00; N -0.88 1.50 -1.13; N 1.75 -0.02 -1.13; N -0.88 -1.54 -1.14; H 2.25 -0.03 -0.24; H -1.15 1.94 -0.25; H -1.12 -1.96 -0.24; Ti -0.01 -0.03 -2.36; H 1.69 2.92 -0.20; H -3.40 -0.02 -0.20; H 1.70 -2.97 -0.20; N 1.72 2.97 -1.21; N -3.46 -0.02 -1.22; N 1.72 -3.01 -1.22; Ti 0.00 2.97 -2.29; Ti 2.59 1.48 -2.29; Ti -2.60 1.47 -2.30; Ti 2.59 -1.52 -2.30; Ti -2.60 -1.52 -2.29; Ti 0.00 -3.01 -2.30; N 0.85 1.46 -3.51; N -1.72 -0.02 -3.51; N 0.85 -1.51 -3.51"}, "other site 1": {"energy_over_the_lowest_site_eV": 1.283, "nearest_neighbours_A": "2 H at 2.07, 1 H at 2.28, 2 N at 3.03, 1 N at 3.19, 1 H at 3.50, 2 H at 3.80, 1 Ti at 3.95", "height_over_the_clean_slab's_outermost_atom_A": 1.54, "most_displaced_atom_of_the_slab": "H, by 0.25 Å", "adatom's_Bader_charge_e": -0.27, "adatom's_Hirshfeld_moment_muB": 0.0, "change_in_the_work_function_eV": 1.4, "atoms_around_the_adatom_A": "Cu 0.00 0.00 0.00; H 0.56 -1.27 -1.53; H 0.56 1.27 -1.53; H -1.68 0.00 -1.54; N 0.65 -1.47 -2.56; N 0.65 1.47 -2.56; N -1.90 0.00 -2.56; H 3.13 0.00 -1.55; H -1.88 2.92 -1.55; H -1.88 -2.92 -1.55; Ti 1.52 0.00 -3.65; Ti -1.06 1.49 -3.64; Ti -1.06 -1.49 -3.64; N 3.24 0.00 -2.56"}, "other site 2": {"energy_over_the_lowest_site_eV": 1.297, "nearest_neighbours_A": "1 H at 2.02, 1 H at 2.19, 1 H at 2.21, 1 N at 2.99, 1 N at 3.13, 1 N at 3.14, 1 H at 3.59, 1 H at 3.62, 1 Ti at 3.69", "height_over_the_clean_slab's_outermost_atom_A": 1.53, "most_displaced_atom_of_the_slab": "H, by 0.25 Å", "adatom's_Bader_charge_e": -0.29, "adatom's_Hirshfeld_moment_muB": 0.0, "change_in_the_work_function_eV": 1.45, "atoms_around_the_adatom_A": "Cu 0.00 0.00 0.00; H 1.31 -0.01 -1.53; H -0.89 1.27 -1.54; H -0.89 -1.30 -1.54; N 1.54 -0.01 -2.57; N -1.03 1.47 -2.56; N -1.03 -1.49 -2.56; H 1.50 2.88 -1.53; H 1.50 -2.91 -1.53; Ti -0.17 -0.01 -3.69; H -3.54 -0.01 -1.53"}, "structure with a surface bond to H opened": {"found": "Apart from the search, by a relaxation that began with the atom inside such a bond. Here one N–H bond has gone from 1.01 to 3.32 Å, with that H 1.49 Å from the adatom. Any other method relaxed this structure. The adatom then moved by 0.7 Å in RPBE, so the methods' structures may differ.", "nearest_neighbours_A": "1 H at 1.49, 1 N at 1.83, 2 H at 2.57, 1 N at 2.99, 1 N at 3.00, 2 Ti at 3.06", "height_over_the_clean_slab's_outermost_atom_A": 0.65, "most_displaced_atom_of_the_slab": "H, by 2.34 Å, with its neighbours 1 Cu at 1.49 Å", "adatom's_Hirshfeld_moment_muB": 0.0, "atoms_around_the_adatom_A": "Cu 0.00 0.00 0.00; H 0.48 0.00 1.41; N -0.65 0.00 -1.72; H 2.00 1.47 -0.65; H 2.00 -1.48 -0.65; N 1.99 1.49 -1.67; N 1.99 -1.50 -1.67; Ti 0.23 1.46 -2.67; Ti 0.23 -1.47 -2.67; H -0.63 2.96 -0.65; H -0.63 -2.97 -0.65; N -0.62 2.99 -1.67; N -0.62 -3.00 -1.67; Ti -2.31 0.00 -2.69; H -3.17 1.49 -0.66; H -3.17 -1.50 -0.66; N -3.21 1.50 -1.67; N -3.21 -1.51 -1.67; Ti 2.84 0.00 -2.75; N 1.11 0.00 -3.97"}}, "clean_surface": {"work_function_eV": {"r²SCAN+rVV10": 2.51, "rev-vdW-DF2": 2.86, "RPBE": 2.53}, "top_layer's_d_band_centre_from_the_Fermi_level_eV": {"r²SCAN+rVV10": {"Ti": 1.07}}}, "free_atom": {"moment_muB": {"r²SCAN+rVV10": 1.0, "rev-vdW-DF2": 1.0, "RPBE": 1.0}}, "notes_on_the_results": {"doubts": ["The search's lowest site opens no bond of the surface's caps. A separate start, with the atom inside one of the surface's bonds to H, ended with one N–H bond open, 0.40 eV lower in r²SCAN+rVV10. So any barriers are those of a metastable adatom, and the barrier to that reaction wasn't calculated."]}, "run_times": ["r²SCAN+rVV10 relaxation of a clean slab (120 atoms): 717 s on 16 vCPUs (AMD EPYC).", "search for sites and paths on the learned potential PET-MAD-S v1.6.0 (121 atoms): 113 s on 8 vCPUs (AMD EPYC).", "r²SCAN+rVV10 single points that steer the search in the DFT code, 6 runs (121 atoms): 62 to 383 s each on 16 vCPUs (AMD EPYC, Intel Xeon).", "search for sites and paths on the learned potential PET-MAD-S v1.6.0, corrected to the DFT points so far, 5 runs (121 atoms): 106 to 345 s each on 8 vCPUs (AMD EPYC, Intel Xeon).", "r²SCAN+rVV10 points that settle a minimum, and its search for lower states, in the DFT code, 5 runs (121 atoms): 694 to 2,337 s each on 16 vCPUs (AMD EPYC, Intel Xeon).", "r²SCAN+rVV10 points that settle a saddle, and its search for lower states, in the DFT code, 2 runs (121 atoms): 1,094 to 2,391 s each on 16 vCPUs (Intel Xeon).", "search for sites between the caps, on the learned potential PET-MAD-S v1.6.0 (121 atoms): 79 s on 16 vCPUs (AMD EPYC).", "search for sites between the caps, on the learned potential PET-OMAD-S v1.0.0 (121 atoms): 95 s on 16 vCPUs (AMD EPYC).", "r²SCAN+rVV10 single point of a clean slab, with the search for lower states, in the DFT code (120 atoms): 526 s on 16 vCPUs (AMD EPYC).", "r²SCAN+rVV10 states of a free atom in the DFT code (1 atoms): 40 s on 8 vCPUs (AMD EPYC).", "r²SCAN+rVV10 points that settle a minimum, and its search for lower states, in the DFT code (121 atoms): 92 s on one H100.", "rev-vdW-DF2 relaxation of a clean slab, 2 runs (120 atoms): 29 to 290 s each on 16 vCPUs (AMD EPYC).", "rev-vdW-DF2 points that settle a minimum, and its search for lower states, in the DFT code (121 atoms): 56 s on one H100.", "RPBE relaxation of a clean slab, 2 runs (120 atoms): 26 to 281 s each on 16 vCPUs (AMD EPYC).", "RPBE points that settle a minimum, and its search for lower states, in the DFT code (121 atoms): 49 s on one H100.", "rev-vdW-DF2 single point of a clean slab, with the search for lower states, in the DFT code (120 atoms): 359 s on 16 vCPUs (AMD EPYC).", "rev-vdW-DF2 states of a free atom in the DFT code (1 atoms): 20 s on 8 vCPUs (AMD EPYC).", "rev-vdW-DF2 points that settle a minimum, and its search for lower states, in the DFT code (121 atoms): 1,323 s on 16 vCPUs (Intel Xeon).", "rev-vdW-DF2 points that settle a saddle, and its search for lower states, in the DFT code (121 atoms): 913 s on 16 vCPUs (Intel Xeon).", "RPBE single point of a clean slab, with the search for lower states, in the DFT code (120 atoms): 257 s on 16 vCPUs (AMD EPYC).", "RPBE states of a free atom in the DFT code (1 atoms): 12 s on 8 vCPUs (AMD EPYC).", "RPBE points that settle a minimum, and its search for lower states, in the DFT code (121 atoms): 409 s on 16 vCPUs (AMD EPYC).", "RPBE points that settle a saddle, and its search for lower states, in the DFT code (121 atoms): 464 s on 16 vCPUs (AMD EPYC)."]}